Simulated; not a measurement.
{"formula": "LiNiPO4", "space_group": "Pnma", "property": "effective masses", "method": {"name": "r²SCAN+U without spin–orbit coupling or phonons, as the bare bands' conductivity masses, averaged over each edge's carriers at 300 K", "program": "The DFT code and BoltzTraP2 26.3.1"}, "notes": ["A carrier's mass is the harmonic mean over directions.", "The distance to the next band is the least at one k-point, among the states within 0.1 eV of the edge.", "The moments are held in their order, which a real crystal may have lost at 300 K. Another order, even of nearly the same energy, can halve or double a heavy mass.", "Values are capped at 50 mₑ. A heavier mass is only rough, and the interpolation's noise can make it far too light.", "These masses can depend strongly on the U, and with the same U two codes differed by a quarter in one of our tests. Real carriers in such a crystal may hop as small polarons, which are left out.", "Coordinates of k are in the reciprocal axes of the conventional cell.", "The remaining notes are on the crystal's structure and ground state.", "In our tests on oxides of divalent Mn or Ni, the gap in r²SCAN with a U was mostly too narrow, by up to 1.8 eV.", "r²SCAN+U can choose the wrong magnetic order, or give one to a crystal that really has none."], "caution": "Some of these results are doubtful; see the notes after them.", "structure": {"cell": {"a": 10.036, "b": 5.852, "c": 4.676}, "sites": [["Li", "4a", 0, 0, 0], ["Ni", "4c", 0.2253, 0.25, 0.4828], ["P", "4c", 0.4065, 0.25, 0.917], ["O", "4c", 0.0496, 0.25, 0.703], ["O", "4c", 0.4017, 0.25, 0.2424], ["O", "8d", 0.165, 0.5417, 0.2758]], "relaxed_in": "r²SCAN+U (U = 2.4 eV on Ni)", "starting_structure": "a measured one from the Crystallography Open Database"}, "values": {"electron_mass_mₑ": 7.8, "electron_masses_by_direction_mₑ": {"along b": 3.0, "along a": 23, "along c": "over 50"}, "electron_density_of_states_mass_mₑ": 11, "effective_density_of_conduction_states_at_300_K_per_cm3": 9.8e+20, "conduction_bottom_at": "zone-boundary point k = (0, 0.5, 0.5)", "distance_to_the_next_conduction_band_of_its_spin_eV": 0.0, "hole_mass_mₑ": 6.2, "hole_masses_by_direction_mₑ": {"along a": 3.2, "along b": 6.6, "along c": 49}, "hole_density_of_states_mass_mₑ": 12, "effective_density_of_valence_states_at_300_K_per_cm3": 1e+21, "valence_top_at": "near k = (0, 0.07, 0.33)", "distance_to_the_next_valence_band_of_its_spin_eV": 0.0}, "ground_state": {"method": "r²SCAN+U", "program": "dft", "energy_above_hull_meV_per_atom": 0, "magnetic_order": "antiferromagnetic"}, "notes_on_the_results": {"notes": ["Electrons, whose edge lies at the zone-boundary point k = (0, 0.5, 0.5): 2.99 mₑ along b, 22.8 along a and 180 along c, with a harmonic mean of 7.82. Their density-of-states mass, with all bands and valleys, is 11.5 mₑ. At the edge's own wavevector, the next band of its spin lies 0.07 eV higher. Among the states within 0.1 eV of the edge, that vertical distance falls to zero.", "HSE06 puts the valence top at zone-boundary point k = (0, 0, 0.5), so the holes' masses may differ from these."], "on_the_method": {"known_error": "We have no test on magnets or on bands as narrow as its electrons' and holes', whose masses depend strongly on the functional and the U, and whose real carriers often hop as small polarons."}}, "run_times": {"this_property": ["r²SCAN+U single point with band energies, 7 runs (28 atoms, 144 k-points, spin-polarised): from 22 s (bands at 2 k-points) to 2.6 min (bands at 320 k-points) on 16 vCPUs (AMD EPYC), summing to 10 min.", "BoltzTraP2, band interpolation and Boltzmann transport (28 atoms, 24 bands, 567 irreducible k-points): 25 s on 4 vCPUs (AMD EPYC).", "Together these used 2.8 vCPU-hours."]}}